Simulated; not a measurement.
{"formula": "Fe3Al2Si4", "space_group": "Cmcm", "property": "Mössbauer parameters", "of": {"nucleus": "57Fe"}, "method": {"name": "r²SCAN", "program": "dft", "known_error": "In our tests its isomer shifts missed 37 measured ones by 0.07 mm/s on average, and its splittings were typically a quarter off, but far more in FeSi, FeP and FeSe and where d orbitals are nearly degenerate."}, "notes": ["The parameters are for atoms at rest. The splitting has the sign of eQVzz, for the excited nucleus's tabulated quadrupole moment Q of +160 mb (Stone, IAEA, INDC(NDS)-0833, 2021). A site's number counts its element's sites in the structure's order.", "The isomer shift is against α-iron, at room temperature, from the density at the nucleus by a straight line that is fitted to measured shifts.", "The remaining notes are on the crystal's structure and ground state.", "r²SCAN puts the magnetic metals Cr, Fe and Co too low in energy beside many of their compounds, so one that has been made can seem unstable, most of all where that element is among its competing phases."], "values": {"sites": {"Fe1": {"isomer_shift_mm_per_s": 0.08, "quadrupole_splitting_mm_per_s": -0.94, "Vzz_1e21_V_per_m2": -5.57, "asymmetry": 0.22, "Vzz_axis": "along a"}, "Fe2": {"isomer_shift_mm_per_s": 0.09, "quadrupole_splitting_mm_per_s": 0.5, "Vzz_1e21_V_per_m2": 3.03, "asymmetry": 0.09, "Vzz_axis": "at 87° to its shortest bond (to Si)"}}, "mean_isomer_shift_mm_per_s": 0.09}, "structure": {"cell": {"a": 3.626, "b": 12.121, "c": 9.977}, "sites": [["Fe", "4c", 0, 0.1471, 0.25], ["Fe", "8f", 0, 0.35, 0.1258], ["Al", "8f", 0, 0.4425, 0.6097], ["Si", "4c", 0, 0.7585, 0.25], ["Si", "4c", 0, 0.9539, 0.25], ["Si", "8f", 0, 0.1809, 0.0134]], "relaxed_in": "r²SCAN", "starting_structure": "a measured one from the Crystallography Open Database"}, "ground_state": {"method": "r²SCAN", "program": "dft", "energy_above_hull_meV_per_atom": 26, "magnetic_order": "none"}, "notes_on_the_results": {"notes": ["By Löwdin's projections, Fe1's d orbitals hold 7.24 electrons, and dxy + dx²−y² − (dxz + dyz)/2 − dz² is −0.32, with z along the axis of Vzz; Fe2's d orbitals hold 7.16 electrons, and dxy + dx²−y² − (dxz + dyz)/2 − dz² is +0.07, with z along the axis of Vzz. These counts move charge from anions to cations, so they compare only between sites with like neighbours, and to about 0.03 electron. A positive imbalance makes Vzz more positive, but uneven p orbitals, which aren't counted, often outweigh it."]}, "run_times": {"this_property": ["r²SCAN single point with electric field gradients, 2 runs (18 atoms): 18 s (432 k-points) and 32 s (864 k-points) on 16 vCPUs (AMD EPYC).", "r²SCAN single point (18 atoms, 432 k-points): 9 s on 16 vCPUs (AMD EPYC).", "Together these used 16 vCPU-minutes."]}}